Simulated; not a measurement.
{"formula": "Nb3S4", "space_group": "P-3m1", "property": "optical response and colour of a metal", "method": {"name": "r²SCAN+rVV10", "program": "dft", "known_error": "In our tests on 21 metals, its reflectance near 633 nm missed the measured one by 4 percentage points in the median, but by 19 to 28 in copper, TiN and AuAl₂, and in an earlier test by 38 in VN."}, "notes": ["The spectrum is that of independent particles, without local fields or spin–orbit coupling. The free electrons' damping isn't calculated, but taken as 0.1 eV. The transitions between bands are smeared by 0.1 eV, and their lifetimes, which would smooth peaks and dips, are left out.", "A reflectance is a flat surface's at normal incidence, and the colour is that of its mirror reflection in daylight. They and ε are means over polarisations. The film is free-standing and has that mean ε, and the sunlight is AM1.5G. The sphere is far smaller than the wavelength, and a value for a range is a mean over photon energy. The dip is the lowest clear local minimum from 390 to 750 nm, and its place is only rough.", "Local fields would change ε most for light polarised perpendicular to its layers.", "The lowest plasmon is taken as the first energy at which ε₁ rises through zero with an ε₂ under 2, or under 5 if that zero is sharp. The strongest peak of energy loss can lie far higher. Over 8 eV ε₁ often grazes zero, so the plasmon can be many eV wide, and another zero could have counted. Its energy hasn't been tested against measurement."], "caution": "The crystal's structure or ground state is in some doubt; see the notes after the results.", "structure": {"cell": {"a": 3.292, "c": 12.756}, "sites": [["Nb", "1a", 0, 0, 0], ["Nb", "2c", 0, 0, 0.2601], ["S", "2d", "1/3", "2/3", 0.1311], ["S", "2d", "1/3", "2/3", 0.383]], "relaxed_in": "r²SCAN+rVV10", "starting_structure": "a calculated one from the Alexandria database"}, "values": {"unscreened_plasma_energy_of_free_electrons_eV": 4.07, "least_unscreened_plasma_energy_over_polarisations_eV": 1.26, "polarisation_of_plasmon_and_onset": "across c", "lowest_plasmon_eV": 10.42, "interband_onset_eV": null, "reflectance_percent": {"450 nm": 40, "550 nm": 35, "633 nm": 38, "650 nm": 40}, "permittivity_at_633_nm": {"ε1": 6.1, "ε2": 12}, "dip_in_reflectance": {"wavelength_nm": 570, "reflectance_percent": 34}, "interband_ε2": {"0.5 eV": 6.6, "0.75 eV": 8.6, "1 eV": 12, "1.25 eV": 12, "1.5 eV": 12, "2 eV": 11, "3 eV": 12, "5 eV": 8.1}, "colour_CIELAB": {"L*": 67, "a*": 0, "b*": -3, "C*": 3}, "sunlight_absorbed_by_an_opaque_piece_percent": 54, "daylight_through_a_10_nm_film_percent": 36, "width_of_hyperbolic_range_eV": 0.56, "absorption_of_a_small_sphere_in_water_um2_per_um3": {"400 to 700 nm": 12, "700 to 1350 nm": 7.9}, "mean_interband_ε2_from_800_to_2500_nm": 11}, "ground_state": {"method": "r²SCAN+rVV10", "program": "dft", "energy_above_hull_meV_per_atom": 54, "magnetic_order": "none"}, "notes_on_the_results": {"notes": ["The free electrons' plasma energy is 4.07 eV (4.9 across c and 1.3 along c). The plasmon is given for light polarised across c, where the crystal conducts best. That polarisation's ε₁ first rises through zero at 1.44 eV, but with an ε₂ of 13 that is too damped to count as a plasmon. The lowest zero that is sharp, or has little loss, is the plasmon at 10.42 eV.", "Up to 8 eV, the mean ε₂ of the transitions between bands has local peaks of 14 at 1.6 eV, 15 at 3.4 eV and 10 at 5.4 eV. For light polarised across c, the ε₂ of the transitions between bands is already over 1 at 0.3 eV, the lowest energy that is looked at, so no onset is given. A clear window, in which it stays under 1 just above the plasmon, is looked for only where the plasmon lies under 5 eV.", "At 633 nm, by axis, ε is 2.3 + 7.3i across c and 14 + 20i along c. Depending on the polarisation, it reflects 32% across c and 49% along c, a contrast of 17 points.", "Between 0.5 and 5 eV, a small sphere of it in water absorbs with its most prominent peak at 1.92 eV, where its cross-section for each volume is 14 μm² per μm³ and ε is 1.8 + 7.8i for the polarisation that absorbs most. By 5 eV that cross-section has risen further, to 40. The sphere's plasmon needs ε₁ near −3.5 and a small ε₂.", "From 0.3 eV, the lowest energy that is looked at, to 0.86 eV the crystal is hyperbolic: ε₁ is negative for one polarisation and positive for another, and in both larger in size than ε₂. The loss matters least at 0.52 eV, where ε is −74 + 23i across c and 22 + 8.0i along c. Its upper end is set by the negative ε₁, and just beyond it ε is −13 + 13i across c.", "The remaining notes are on the crystal's structure and ground state.", "The crystal lies 54 meV per atom above another structure of this formula, one from the Materials Project in space group P6_3/m."]}, "run_times": {"this_property": ["r²SCAN+rVV10 single point with independent-particle optics (7 atoms, 676 k-points, 51 empty bands, k·p interpolation between the k-points): 42 min on 4 vCPUs (AMD EPYC)."]}}